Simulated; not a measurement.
{"formula": "NaGaO2", "space_group": "Pna2_1", "property": "point defect", "of": {"defect": "interstitial O"}, "method": {"name": "r²SCAN supercell at one k-point, searched from several starting structures in PBEsol, relaxed in VASP, given its energies by single points in our DFT code, corrected for its size, and set against HSE06's band edges", "program": "VASP 6.6.1 for the supercells' structures, with our DFT code for their energies, our DFT code for the band edges and the permittivity, our DFT code for the search for higher spins, and pydefect 0.10.1 for the correction", "known_error": "This sort of defect wasn't checked systematically, but donors' levels deeper than 0.1 eV were 0.4 eV from measured ones on average, and anion vacancies' 0.6 eV; formation energies were 0.5 eV off for Schottky and Frenkel pairs, nearly all in halides, and a like calculation of neutral oxygen vacancies was 0.8 eV off. All those tests but the oxygen vacancies' had VASP's energies for the supercells, and not our DFT code's. For those energies the cells weren't relaxed again in our DFT code, which would usually change the energies only slightly. A capture's relaxation and emission peak are more sensitive to that."}, "notes": ["Charges from +2 to −2 were calculated, in a supercell of 64 atoms whose images lie 10.5 Å apart. There, at one mean-value k-point, away from Γ, VASP relaxed 16 defect structures with PBEsol, and then, with r²SCAN, the best at each charge that the defect held. A relaxation stops, often at its first step in the second functional, once it is predicted to gain under 4 meV more in the first or 8 meV in the second, and that gain is counted. One that runs out of steps may have up to 50 meV left. The size correction (after Kumagai and Oba) uses a static permittivity of 5.3 to 6.8 by axis.", "O₂ is taken as no richer than at 1000 K and 1 bar, and all else is at 0 K.", "The remaining notes are on the crystal's structure and ground state.", "The gap in r²SCAN is typically 20 to 30% too narrow, by our tests."], "caution": "Some of these results are doubtful; see the notes after them.", "values": {"host_band_gap_eV": 4.66, "stable_charges": null, "transition_levels": [{"charges": "+2/+1", "above_valence_band_eV": null, "below_conduction_band_eV": null}, {"charges": "+1/0", "above_valence_band_eV": 1.07, "below_conduction_band_eV": 3.58}, {"charges": "0/-1", "above_valence_band_eV": 3.4, "below_conduction_band_eV": 1.26}, {"charges": "-1/-2", "above_valence_band_eV": 3.61, "below_conduction_band_eV": 1.04}], "formation_energy_with_fermi_level_at_valence_band_top_eV": {"+2": null, "+1": 1.44, "0": 2.51, "-1": 5.91, "-2": 9.52}, "formation_energy_with_fermi_level_in_mid_gap_eV": 2.51, "growth_for_these_energies": {"favours_the_defect": "most", "chemical_potentials_from_elements_at_0_K_eV": {"O": -1.1}, "in_equilibrium_with": ["O₂ gas at 1000 K and 1 bar"]}, "opposite_growth": {"chemical_potentials_from_elements_at_0_K_eV": {"O": -3.87}, "in_equilibrium_with": ["solid Na₇Ga₁₃", "solid Na₈Ga₂O₇ from the Materials Project"], "adds_to_formation_energy_eV": 2.77}, "unpaired_electrons": {"+2": 2, "+1": 1, "0": 0, "-1": 1, "-2": 0}, "capture_of_a_carrier": {"charge_before": -1, "captures": "hole", "zero_phonon_line_eV": 3.4, "relaxation_energy_eV": null, "mean_phonon_energy_meV": null, "huang_rhys_factor": null, "classical_barrier_to_nonradiative_capture_eV": null, "emission_peak_if_radiative_eV": null, "emission_width_at_300_K_eV": null}}, "structure": {"cell": {"a": 5.516, "b": 7.189, "c": 5.284}, "sites": [["Na", "4a", 0.0673, 0.1225, 0], ["Ga", "4a", 0.0639, 0.6262, 0.0159], ["O", "4a", 0.0398, 0.5888, 0.3617], ["O", "4a", 0.1124, 0.1632, 0.4353]], "relaxed_in": "r²SCAN", "starting_structure": "a measured one from the Crystallography Open Database"}, "ground_state": {"method": "r²SCAN", "program": "our DFT code", "energy_above_hull_meV_per_atom": 0, "magnetic_order": "none"}, "notes_on_the_results": {"notes": ["Aligned by the mean electrostatic potential, HSE06's valence-band top lies 0.76 eV below r²SCAN's, and its conduction-band bottom 0.34 eV above r²SCAN's, whose gap is 3.56 eV with the supercell's settings. Unless it is said below, a deep level stays put while those edges move, so its depth changes by that edge's shift.", "The formation energies and levels are from single points in our DFT code with r²SCAN, at the same k-point, on the structures that VASP relaxed: the perfect cell's and the defect's at charges of +2, +1, 0, −1 and −2. The elements' energies are our DFT code's too, as the chemical potentials are. The structures, the spins, the orbitals that decide which states count and the relaxation that follows a capture are VASP's. So are r²SCAN's own gap and band edges above, and the energy by which the perfect crystal traps a carrier, which therefore compares only roughly with the energies here.", "At a charge of −2, it has 2 Ga at 1.92 to 2.05 Å and 3 Na at 2.23 to 2.32 Å, and 2 O atoms have moved 0.7 to 0.8 Å away from it. At a charge of −1, with one unpaired electron and 90% of the atoms' spin on two O, it has 2 Ga at 1.93 to 2.03 Å, 1 O at 2.16 Å and 3 Na at 2.23 to 2.43 Å. At a charge of 0, it has 1 O at 1.49 Å. At a charge of +1, with one unpaired electron and 80% of the atoms' spin on two O, it has 1 O at 1.38 Å. At a charge of +2, with two unpaired electrons and 70% of the atoms' spin on two O, it has 1 O at 1.29 Å, and one Na atom has moved 1.0 Å away from it.", "From its element at 0 K, whatever else that would form, it costs 1.10 eV less.", "Where a closed shell's last filled and first empty orbitals lay close in energy and were at least partly localised, our DFT code relaxed it in r²SCAN both without spin and as a triplet. For the charge of +2, where they lay 0.03 eV apart, the triplet was then relaxed in VASP too, and there it lies 0.44 eV lower than the closed shell, and so takes its place. No state with opposed spins and no net moment was sought.", "At a charge of −1 the defect can capture a hole from the valence-band top, which frees 3.40 eV. The energy that the atoms then give to phonons is uncertain, since before they move the captured carrier may lie partly in a band, so it isn't given, and nor is what follows from it. Any error in HSE06's gap passes into these energies. The hole is taken from its band's edge, though by this method it first traps itself in this crystal, by 0.68 eV, which would lower the zero-phonon line by as much.", "This method gives each carrier all of its band edge's move from r²SCAN to HSE06, or none of it, though a carrier may really take a part. Carriers that several atoms near the defect share are given none, which may leave the calculated state too low at a charge of +2 and +1. So the energy at a charge of +2 turns on that, and isn't settled. That leaves the list of stable charges and the level (+2/+1) unsettled.", "These numbers aren't settled, and are only for information. The charges that came out stable are +2, +1, 0, −1 and −2. With the Fermi level at the valence-band top, the formation energy came out at 1.31 eV at a charge of +2. Counted from the valence-band top, the runs put the level (+2/+1) at 0.13 eV.", "By this method, the last hole at a charge of +2 is bound hardly more deeply, if at all, than one that traps itself in the perfect crystal, which gains 0.68 eV with its self-interaction avoided. So it may belong or pass to the host, and that charge may not be stable. The charge −1 is stable by only 0.11 eV, which is within this method's error, so it may not be stable at all. Each charge's spin was chosen at a k-point that splits degenerate levels, and in PBEsol unless another came close there or a triplet was run as above, so a higher one may be the true one. Only its likeliest places were calculated, so a lower one may have been missed. Only the nearest neighbours are listed, so longer bonds may be left out. HSE06 often makes so wide a gap too narrow, by a few tenths of an eV or, in the widest, by over 2 eV, so levels may lie further from one edge or both than is given, and one just inside the true gap may be missed. The edges' error also passes into the formation energies of charged states, and of those with a shallow or localised carrier."]}, "run_times": {"this_property": ["Our DFT code, r²SCAN single point, 7 runs: from 7 s (16 atoms, 48 k-points) to 42 s (65 atoms, 1 k-point, spin-polarised, charged cell) on 4 vCPUs, summing to 2.9 min.", "Our DFT code, HSE06 single point with band energies (16 atoms, 36 k-points, bands at 1 k-point): 28 s on 16 vCPUs (Intel Xeon).", "Our DFT code, r²SCAN single point with band energies (16 atoms, 96 k-points, bands at 4 k-points): 17 s on 4 vCPUs (Intel Xeon 6975P-C).", "Our DFT code, r²SCAN DFPT Γ-point phonons, permittivity and Born charges with their ground state (16 atoms, 48 k-points, further k-points of its own for the field's response): 1.7 min on 4 vCPUs (Intel Xeon 6975P-C).", "pydefect, finite-size charge corrections, 18 runs: 2 to 4 s each on 4 vCPUs, summing to 39 s.", "Our DFT code, r²SCAN relaxation of a supercell's atoms, to compare its spins, 2 runs (65 atoms, 1 k-point): 1.8 min (3 steps) and 6.3 min (spin-polarised, 9 steps) on 4 vCPUs (Intel Xeon).", "Its runs, timed or not, include those on the perfect crystal, and any on an element, but not those behind its hull of competing phases."]}}